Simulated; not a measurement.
{"fragment": "MoH2(cyclo[C(CH2CH2)CHCHCHCH])(EtCp)", "formula": "MoC14H19", "abbreviations": {"EtCp": "ethylcyclopentadienyl, C7H9"}, "face": "Mo(110)", "about": "Part of a network of reactions for the thermal atomic layer deposition of Mo on itself. The slab was cut from the crystal at rev-vdW-DF2's lattice (a = 3.149 Å), and is 6.7 Å thick, with its lowest 50% of atoms held. In rev-vdW-DF2's tests of this slab with Cl, CO and an adatom, a finer k-mesh than the energies' moved an energy of adsorption by up to 0.03 eV (1.5%), a wider cell (where the site was the same) by 0.02 eV (0.8%), and more held layers by 0.02 eV (0.9%), where the percentages are of those energies' mean size. ", "method": "Plane-wave PAW DFT. rev-vdW-DF2 made the structures and vibrations, from starts that learned potentials proposed, and r²SCAN+rVV10, optB88-vdW and RPBE are single points on those structures. optB88-vdW is close kin to rev-vdW-DF2, so their agreement shows little, and RPBE has no dispersion, so it binds large fragments too weakly. A star marks what is adsorbed. Each fragment is alone in its cell on a clean face, where a film that grows is crowded and rough. Energies are electronic, with no zero-point energy unless they say so. The slab is Mo100, with its lowest 50 atoms held, in a cell of 1.75 nm² by 25 Å, with a dipole correction. Its k-mesh is 2×2 shifted for structures and 3×3 for energies, which are extrapolated from a Gaussian smearing of 0.2 eV. Each energy had a search for lower electronic states. rev-vdW-DF2's also tested for a magnet, and the other methods have spin only where it found one. Free molecules and solids were relaxed in rev-vdW-DF2 too, in cells and meshes of their own, and each method has one cutoff for them and the slab. Atoms count as bonded within 1.22 times the sum of their covalent radii plus 0.1 Å, and hollows of different stacking aren't told apart. Wavenumbers are with the slab held still, so by the reduced mass the stretch of a bond to one of its atoms is too low, by up to about half where that atom is much the lighter.", "search": "The learned potential PET-MAD relaxed 112 starts, which were made by docking it at random sites. It then tried 96 changes to the lowest. Another learned potential relaxed 144 more starts. DFT relaxed 4 of the proposed structures.", "known_errors": ["Against 9 binding energies of H, O and small molecules on Ru, Rh and Ir, derived from measurements, the mean absolute error was 0.33 eV (29% of the mean size) in rev-vdW-DF2, 0.49 (43%) in r²SCAN+rVV10, 0.33 (29%) in optB88-vdW and 0.29 (25%) in RPBE. In rev-vdW-DF2, all of them were too strong. RPBE's error is mostly that of NH₃ and two alkanes, which it binds too weakly or not at all. In rev-vdW-DF2, 7 differences between them of over 0.2 eV (0.61 on average) were 25% off, and 100% had the right sign. So rev-vdW-DF2 missed our pass mark (0.2 eV and 25%, with differences under 50% off and 85% right in sign). Trends between faces are barely tested. No measured case had a halogen, a precursor or a large ligand, or was on Mo or a compound.", "In all 26 whole reactions that were checked against tabulated enthalpies (of metal halides, carbonyls and RuO₄), all four methods put the way from the gaseous precursor to the film too far uphill, by a mean 1.6 to 1.9 eV a molecule (47% to 57% of the mean size). Their spread doesn't show this error, and how it's shared among the steps is unknown.", "A random 75 early fragments were searched again, about three times as hard and from another seed. In rev-vdW-DF2 that found a state over 0.1 eV lower (3% of a mean formation energy) in 6 of them, by at most 0.8 eV. The larger ones among them had had about 50 to 65 starts on PET-MAD, where later ones have 112."], "first_starts_that_became_something_else_on_PET-MAD": {"MoH(cyclo[C(CH2CH2)CHCHCHCH])(EtCp)* + H*": 32, "Mo(cyclo[C(CH2CH2)CHCHCHCH])(EtCp)(H2)*": 5, "Mo(cyclo[C(CH2CH2)CHCHCHCH])(cyclo[C(CH2CH3)CHCCHCH])* + 3 H*": 4, "MoH(cyclo[C(CH2CH2)CCHCHCH])(EtCp)* + 2 H*": 4, "others": 30}, "formation_energy_eV": {"reaction": "Mo(solid) + 14 CH4(g) → MoH2(cyclo[C(CH2CH2)CHCHCHCH])(EtCp)* + 18.5 H2(g)", "rev-vdW-DF2": 9.43, "r²SCAN+rVV10": 10.73, "optB88-vdW": 9.58, "RPBE": 14.39, "range": "4.96 eV, 45% of their mean size (1.30 eV without RPBE)", "signs": "agree"}, "in_rev-vdW-DF2": {"bonded": "Mo to 4 Mo; C to 2 Mo (×3); H to 1 Mo (×2); C to 1 Mo (×2); C to 3 Mo; H to 2 Mo", "bonds_to_the_slab_Å": {"Mo1–Mo(s)": [2.65, 2.67, 3.05, 3.13], "C2–Mo(s)": [2.3, 2.47], "H4–Mo(s)": [2.03], "C8–Mo(s)": [2.47, 2.69], "C9–Mo(s)": [2.2], "C11–Mo(s)": [2.46, 2.6, 2.69], "C13–Mo(s)": [2.18], "C15–Mo(s)": [2.5, 2.57], "H33–Mo(s)": [1.9], "H34–Mo(s)": [1.99, 2.02]}, "own_bonds_Å": {"Mo1–C2": 2.5, "Mo1–H3": 2.0, "C2–H3": 1.15, "C2–H4": 1.16, "C2–C5": 1.55, "C5–C8": 1.51, "C8–C9": 1.46, "C9–C11": 1.46, "C11–C13": 1.47, "C8–C15": 1.47, "C13–C15": 1.46, "C17–C21": 1.53, "Mo1–C24": 2.39, "C21–C24": 1.5, "Mo1–C25": 2.33, "C24–C25": 1.43, "Mo1–C27": 2.3, "C25–C27": 1.43, "Mo1–C29": 2.31, "C27–C29": 1.43, "Mo1–C31": 2.36, "C24–C31": 1.43, "C29–C31": 1.43, "Mo1–H33": 1.82, "Mo1–H34": 1.87}, "bader_charge_e": -1.61, "bader_charges_e": {"Mo1": 0.85, "C2": -0.43, "C5": 0.06, "C8": -0.17, "C9": -0.21, "C11": -0.26, "C13": -0.21, "C15": -0.22, "C17": 0.03, "C21": 0.07, "C24": -0.09, "C25": -0.15, "C27": -0.15, "C29": -0.14, "C31": -0.15}, "work_function_eV": {"clean": 4.84, "with_it": 3.88}, "d_band_centre_of_the_bonded_atoms_when_clean_eV": -0.2, "largest_move_of_a_slab_atom_Å": 0.13, "wavenumbers_cm-1": "26 32 56 75 87 103 121 130 154 161 176 196 210 219 231 289 310 324 335 340 357 373 442 452 507 567 576 584 590 642 655 662 694 738 748 759 767 775 786 816 825 833 857 858 863 876 893 922 952 963 966 984 996 1000 1025 1029 1041 1048 1051 1093 1125 1145 1150 1192 1195 1210 1230 1238 1248 1255 1263 1289 1303 1338 1349 1356 1364 1380 1397 1397 1435 1442 1443 1463 1468 2323 2415 2795 2862 2888 2938 2942 2966 3009 3014 3070 3072 3084 3101 3121 3126 3142", "poses_and_their_eV_above_it_on_the_structures_mesh": [["Mo to 4 Mo; C to 2 Mo (×3); H to 1 Mo (×2); C to 1 Mo (×2); C to 3 Mo; H to 2 Mo", 0.0], ["Mo to 4 Mo; C to 1 Mo (×2); H to 1 Mo (×3); C to 2 Mo (×4)", 0.03], ["Mo to 4 Mo; C to 1 Mo (×4); H to 1 Mo (×3); C to 2 Mo; C to 3 Mo", 0.19], ["Mo to 4 Mo; C to 1 Mo (×2); H to 1 Mo; C to 2 Mo (×4); H to 2 Mo (×2)", 0.28]], "structure_Å": "Mo1 0.00 0.00 2.18; C2 0.59 2.43 2.07; H3 -0.13 1.90 2.80; H4 -0.17 3.31 2.02; C5 1.81 2.90 2.88; H6 1.66 3.96 3.16; H7 1.85 2.34 3.83; C8 3.17 2.79 2.23; C9 3.96 1.56 2.25; H10 3.67 0.67 2.81; C11 5.35 1.97 2.03; H12 6.19 1.29 2.31; C13 5.47 3.42 2.23; H14 6.28 3.89 2.80; C15 4.11 3.92 2.20; H16 3.83 4.90 2.61; C17 -3.54 -2.22 4.54; H18 -3.16 -3.21 4.24; H19 -3.29 -2.07 5.60; H20 -4.63 -2.23 4.44; C21 -2.94 -1.12 3.67; H22 -3.36 -0.13 3.93; H23 -3.23 -1.30 2.61; C24 -1.44 -1.06 3.76; C25 -0.65 -0.07 4.41; H26 -1.04 0.80 4.93; C27 0.73 -0.45 4.31; H28 1.58 0.08 4.75; C29 0.79 -1.67 3.57; H30 1.69 -2.23 3.32; C31 -0.55 -2.04 3.23; H32 -0.85 -2.96 2.73; H33 -1.63 0.74 1.87; H34 1.74 0.09 1.51; Mo(s) -0.82 -1.37 0.04; Mo(s) -1.80 1.21 0.04; Mo(s) 1.89 -1.34 0.07; Mo(s) 1.02 1.31 0.11; Mo(s) 0.05 3.77 0.06; Mo(s) 2.85 3.87 0.03; Mo(s) 3.77 1.28 0.08; Mo(s) 5.56 3.81 0.08; Mo(s) 6.52 1.18 0.01"}, "notes_on_the_results": {"doubts": ["It has a ring that lies on the slab, and holds its Mo by only one carbon, so it's well on the way to splitting."]}, "run_times": ["a search for a fragment's poses with the learned potential PET-MAD (134 atoms): 3,044 s on 16 vCPUs (Intel Xeon).", "relaxations with a learned potential, and not DFT (134 atoms): 39 s on one shared H100.", "rev-vdW-DF2 relaxation of a slab, 5 runs (100 to 134 atoms): 112 to 1,448 s each on 16 vCPUs (AMD EPYC, Intel Xeon).", "rev-vdW-DF2 single point on a slab, with a search for lower electronic states, 3 runs (100 to 134 atoms): 64 to 691 s each on 16 vCPUs (AMD EPYC).", "r²SCAN+rVV10 single point on a slab, with a search for lower electronic states, 2 runs (100 to 134 atoms): 253 to 279 s each on 16 vCPUs (AMD EPYC).", "optB88-vdW single point on a slab, with a search for lower electronic states, 2 runs (100 to 134 atoms): 78 to 468 s each on 16 vCPUs (AMD EPYC, Intel Xeon).", "RPBE single point on a slab, with a search for lower electronic states, 2 runs (100 to 134 atoms): 63 to 91 s each on 16 vCPUs (AMD EPYC).", "a run of the DFT code that needed more memory (134 atoms): 698 s on 16 vCPUs (AMD EPYC).", "rev-vdW-DF2 single point on a slab, with a search for lower electronic states (134 atoms): 774 s on 32 vCPUs (Intel Xeon).", "rev-vdW-DF2 force constants of an adsorbate by finite differences in the DFT code, 6 runs (134 atoms): 1,199 to 3,219 s each on 16 vCPUs (AMD EPYC, Intel Xeon)."]}